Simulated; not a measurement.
{"step": "AlCl3* → AlCl2* + Cl*", "covered_by": "Br*, 10 in the cell, or 7.2 a nm²", "face": "Al₃Ta(110)", "about": "Part of a network of reactions for the thermal atomic layer deposition of Al3Ta on itself. The slab was cut from the crystal at rev-vdW-DF2's lattice (a = 3.846, c = 8.550 Å), and is 8.1 Å thick, with its lowest 57% of atoms held and Al outermost. In rev-vdW-DF2 it had the lowest surface energy of 23 endings of 9 low-index faces that aren't polar, each in its smallest cell, at chemical potentials midway between those of the film's equilibria with its two neighbouring solids. In rev-vdW-DF2's tests of this slab with Cl, CO and an adatom, a finer k-mesh than the energies' moved an energy of adsorption by up to 0.01 eV (0.7%), a wider cell (where the site was the same) by 0.01 eV (0.6%), and more held layers by 0.04 eV (2.3%), where the percentages are of those energies' mean size.", "method": "Plane-wave PAW DFT in our DFT code. rev-vdW-DF2 made the structures and vibrations, from starts that learned potentials proposed, and r²SCAN+rVV10, optB88-vdW and RPBE are single points on those structures. optB88-vdW is close kin to rev-vdW-DF2, so their agreement shows little. RPBE has no dispersion, so it binds large fragments too weakly, to the slab and to each other. A star marks what is adsorbed. Energies are electronic, with no zero-point energy unless they say so. PET-MAD ran with D3 dispersion. The slab is Al66Ta18, with its lowest 48 atoms held, in a cell of 1.40 nm² by 27.5 Å, with a dipole correction. Its k-mesh is 2×2 shifted for structures and 3×3 for energies, which are extrapolated from a Gaussian smearing of 0.2 eV. Each energy had a search for lower electronic states. rev-vdW-DF2's also tested for a magnet, and the other methods have spin only where it found one. In a bond or a structure the slab's atoms are marked (s) and the layer's (l), and z is from the slab's highest atom under the layer alone. Atoms count as bonded within 1.22 times the sum of their covalent radii plus 0.1 Å, and hollows of different stacking aren't told apart. Wavenumbers are with the slab held still, so by the reduced mass the stretch of a bond to one of its atoms is too low, by up to about half where that atom is much the lighter. The layer is held still too, so the stretch of a heavy atom's bond to one of its light atoms can be several times too low. The layer's copies are spectators, and whatever the equation names is added to them. Every structure has that same count, which stay whole on the slab but are arranged anew, and its energy is taken against the layer alone, as its own search arranged it, which needn't be the lowest way. What is added can squeeze the spectators into the rest of a small cell, which can cost more than on a wide face at this coverage. Only a metal atom that is added, bare or in a complex, may bond to spectators, and not if one of its ligands is their like. Any other bond to one counts as another species, and so as another step. Whether such a layer would form, or last at a process's temperature, isn't tested here. Each reactant and product is at its lowest found, in a cell of its own with the whole layer. But AlCl3* was sought by landing the free molecule, so a lower form may lie behind a barrier. A path may pass through such a form, and the values still count from the given one.", "the_layer_alone_in_rev-vdW-DF2": {"copies_by_their_bonds": {"Br to 2 Al": 8, "Br to 2 Al and 1 Ta": 1, "Br to 1 Al": 1}, "it_rebuilds_the_face": "It moves atoms of the slab by up to about 1.6 Å."}, "search": "The learned potential PET-MAD began 18 scans and 40 guesses with the bonds half made, tried tops in 80 further arrangements of the spectators, and refined the lowest. DFT tried 2 of its lowest paths, and a lower one may exist. Moves between sites, of the spectators too, are taken to be faster than the step.", "known_errors": ["Against 15 barriers of small molecules on Ru, Rh, Ir and NiAl, derived from measurements (three are those of functionals that match molecular beams, one of them RPBE), the mean absolute error was 0.41 eV (46% of the mean size) in rev-vdW-DF2, 0.50 (55%) in r²SCAN+rVV10, 0.35 (39%) in optB88-vdW and 0.16 (18%) in RPBE. On average rev-vdW-DF2 put the 7 from the gas 0.56 eV (77%) too low, the 5 splittings on the surface 0.29 eV (31%) too low and the 3 recombinations 0.28 eV (22%) too high. In rev-vdW-DF2, 29 differences between them of over 0.2 eV (0.87 on average) were 58% off, and 86% had the right sign. So rev-vdW-DF2 missed our pass mark (0.2 eV and 25%, with differences under 50% off and 85% right in sign). RPBE met it. Trends between faces are barely tested. No measured case had a halogen, a precursor or a large ligand, or was on Mo or a silicide.", "In all 26 whole reactions that were checked against tabulated enthalpies (of metal halides, carbonyls and RuO₄), all four methods put the way from the gaseous precursor to the film too far uphill, by a mean 1.6 to 1.9 eV a molecule (47% to 57% of the mean size). Their spread doesn't show this error, and how it's shared among the steps is unknown.", "That check is of clean faces. Among spectators only two values were checked, water's binding among O on Ru and CO's barrier to burning among O on Rh (with 0.44 of a layer, against the measured 0.5), and the mean absolute error was 0.18 eV (20% of the mean size) in rev-vdW-DF2, 0.33 (37%) in r²SCAN+rVV10, 0.18 (21%) in optB88-vdW and 0.27 (30%) in RPBE. These are too few for a pass.", "A lower arrangement may exist. A fragment that is no step's reactant has seldom had such a start.", "Of 161 random states and tops on covered faces, a search twice as long from another seed found one lower by over 0.1 eV for 29 (18%), by 1.12 eV at most, and only a higher one for 25. It found one for 1 of the 2 that had none.", "In 14 random cases with no spin in the narrower cells, VASP's r²SCAN+rVV10 gave the saddles' heights over their two ends within 0.008 eV of this program's on average (1.0% of their mean size), and 0.04 eV at worst."], "outcome": "The top is a saddle that was converged on DFT's forces, with a negative curvature along its mode. DFT relaxations from its two sides gave the structures before and after it. Those could stop at 0.05 eV/Å, so either may be a shelf and no true minimum.", "top_above_the_reactants_eV": {"covered": {"rev-vdW-DF2": 0.82, "r²SCAN+rVV10": 0.9, "optB88-vdW": 0.84, "RPBE": 0.76, "range": "0.14 eV, 17% of their mean size (0.08 eV without RPBE)"}, "clean": {"rev-vdW-DF2": 0.54, "r²SCAN+rVV10": 0.63, "optB88-vdW": 0.54, "RPBE": 0.44}}, "top_above_the_free_molecule_eV": {"covered": {"r²SCAN+rVV10": -0.34, "optB88-vdW": -0.28, "RPBE": 0.86, "signs": "differ, but only by RPBE's"}, "clean": {"rev-vdW-DF2": -1.78, "r²SCAN+rVV10": -1.81, "optB88-vdW": -1.77, "RPBE": -1.01}}, "rise_of_the_top_from_the_clean_face_eV": {"r²SCAN+rVV10": 1.47, "optB88-vdW": 1.48, "RPBE": 1.88, "signs": "agree"}, "rates": {"about": "By transition-state theory, at kT/h over the highest in free energy of the top and the two sides, with no tunnelling, diffusion or count of equivalent paths. Where two fragments meet, a constant is per site, and is to be multiplied by both coverages. The adsorbate's atoms vibrate harmonically on a rigid slab, with imaginary modes and those under 50 cm⁻¹ raised to that, which understates the entropy of what is loosely bound. They leave out the layer's own vibrations and the entropy of its arrangements. The products apart have no energy here, so no rise to them is counted.", "°C": [200, 300, 400], "forward": {"rev-vdW-DF2_zero_point_change_to_the_top_eV": -0.01, "rev-vdW-DF2_prefactor_over_the_top_at_300_°C_per_s": "9.0e+11", "log10_rate_constant_per_s": {"rev-vdW-DF2": [3.4, 4.9, 5.9], "r²SCAN+rVV10": [2.5, 4.1, 5.3], "optB88-vdW": [3.1, 4.6, 5.7], "RPBE": [4.0, 5.4, 6.4], "range": [1.5, 1.3, 1.1], "range_without_RPBE": [0.9, 0.8, 0.6]}}, "from_the_gas": {"about": "Of an ideal gas that is trapped at every collision, and then either leaves or takes this step, on 15 sites a nm². It assumes a free way to where the path begins, which may be a ready hole in the layer, so the real chance may be orders of magnitude lower.", "collisions_per_site_and_s_at_10_Pa": [7000.0, 6400.0, 5900.0], "log10_chance_per_collision_if_the_way_in_is_free": {"rev-vdW-DF2": [-3.3, -3.4, -3.5], "r²SCAN+rVV10": [-2.0, -2.3], "optB88-vdW": [-2.2, -2.5, -2.7], "RPBE": [-14.4, -12.6, -11.3], "range_without_RPBE": [1.7, 1.4, 1.2]}}}, "in_rev-vdW-DF2": {"apart": {"AlCl3*": "Cl to 1 Al; Al to a spectator's Br"}, "along_the_path": {"before": {"eV_against_the_top_on_the_structures_mesh": -0.78, "parting_Al1–Cl2_Å": 2.22, "bonded": "Cl to 1 Al; Al to a spectator's Br"}, "top": {"eV_against_the_top_on_the_structures_mesh": 0.0, "parting_Al1–Cl2_Å": 2.48, "bonded": "Cl to 1 Al; Al to a spectator's Br (×2)"}, "after": {"eV_against_the_top_on_the_structures_mesh": -0.4, "parting_Al1–Cl2_Å": 3.93, "bonded": "Cl to 2 Al; Al to a spectator's Br (×2)"}}, "at_the_top": {"bonds_to_the_slab_Å": {"Cl2–Al(s)": [2.29]}, "own_bonds_Å": {"Al1–Cl2": 2.48, "Al1–Cl3": 2.13, "Al1–Cl4": 2.12}, "bader_charge_e": -0.08, "bader_charges_e": {"Al1": 2.32, "Cl2": -0.85, "Cl3": -0.77, "Cl4": -0.77}, "work_function_eV": {"the_layer_alone": 5.25, "with_it": 5.87}, "wavenumbers_cm-1": "35i 53 80 95 101 118 157 183 230 264 452 514", "to_the_nearest_spectators_Å": ["Al1–Br(l) 2.48", "Al1–Br(l) 2.73", "Cl2–Br(l) 4.05"], "structure_Å": "Al1 0.00 0.00 3.17; Cl2 -1.43 0.92 1.36; Cl3 1.62 -0.57 4.43; Cl4 -1.48 0.76 4.48; Al(s) -1.05 0.44 -0.85; Br(l) -0.27 -2.25 2.16; Br(l) 1.98 0.83 1.47; Br(l) -0.05 4.72 1.25"}}, "notes": ["AlCl3* is bound differently on the clean face (Al to 4 Al and 1 Ta; Cl to 1 Al (×2)), so the two faces' values are of unlike states.", "The two faces' tops are bound in unlike ways, so their difference includes a change of path.", "In RPBE the reactant lies above the free molecule at this structure, so barriers and rates from that state mean little there."], "doubts": ["The barrier to getting through the layer from the gas has no estimate here, and may be what limits this step."], "notes_on_the_results": {"doubts": ["AlCl3*, with the layer, moves an atom of the slab by about 1.86 Å, so it doesn't simply lie on the face as that was cut.", "The top, with the layer, moves an atom of the slab by about 1.76 Å, so it doesn't simply lie on the face as that was cut."]}, "run_times": ["a search for a fragment's layers with the learned potential PET-MAD (100 atoms): 2,437 s on 16 vCPUs (AMD EPYC).", "anneals by molecular dynamics, and relaxations with a learned potential, and not DFT (94 atoms): 85 s on one shared H100.", "relaxations with a learned potential, and not DFT (94 atoms): 1 s on one shared H100.", "rev-vdW-DF2 relaxation of a slab in our DFT code, 5 runs (94 atoms): 61 to 186 s each on 16 vCPUs (AMD EPYC, Intel Xeon).", "rev-vdW-DF2 single point on a slab in our DFT code, with a search for lower electronic states, 4 runs (94 to 98 atoms): 32 to 1,029 s each on 16 vCPUs (AMD EPYC, Intel Xeon).", "a search for a fragment's poses with the learned potential PET-MAD (88 atoms): 585 s on 16 vCPUs (Intel Xeon).", "a search for a step's saddles with the learned potential PET-MAD, 2 runs (88 to 98 atoms): 531 to 2,116 s each on 16 vCPUs (AMD EPYC, Intel Xeon).", "a search for a fragment's poses among spectators with the learned potential PET-MAD (98 atoms): 2,238 s on 16 vCPUs (Intel Xeon).", "rev-vdW-DF2 search for a saddle and its ends in our DFT code, with the learned potential PET-MAD choosing the steps (98 atoms): 859 s on 16 vCPUs (Intel Xeon).", "r²SCAN+rVV10 single point on a slab in our DFT code, with a search for lower electronic states, 2 runs (94 to 98 atoms): 236 to 250 s each on 16 vCPUs (Intel Xeon).", "optB88-vdW single point on a slab in our DFT code, with a search for lower electronic states, 2 runs (94 to 98 atoms): 83 to 184 s each on 16 vCPUs (Intel Xeon).", "RPBE single point on a slab in our DFT code, with a search for lower electronic states, 2 runs (94 to 98 atoms): 56 to 150 s each on 16 vCPUs (Intel Xeon).", "rev-vdW-DF2 force constants of an adsorbate by finite differences in our DFT code (98 atoms): 885 s on 16 vCPUs (Intel Xeon)."]}